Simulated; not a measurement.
{"formula": "CsTlRhCl6", "space_group": "P312", "property": "effective masses", "method": {"name": "r²SCAN+rVV10 without spin–orbit coupling or phonons, as the bare bands' conductivity masses, averaged over each edge's carriers at 300 K", "program": "The DFT code and BoltzTraP2 26.3.1"}, "notes": ["A carrier's mass is the harmonic mean over directions.", "The distance to the next band is the least at one k-point, among the states within 0.1 eV of the edge.", "Spin–orbit coupling on its heavy atoms can change the masses markedly.", "The moments are held in their order, which a real crystal may have lost at 300 K. Another order, even of nearly the same energy, can halve or double a heavy mass.", "Values are capped at 50 mₑ. A heavier mass is only rough, and the interpolation's noise can make it far too light.", "The remaining notes are on the crystal's structure and ground state.", "r²SCAN+rVV10 can choose the wrong magnetic order, or give one to a crystal that really has none."], "caution": "Some of these results are doubtful; see the notes after them.", "values": {"electron_mass_mₑ": 34, "electron_masses_by_direction_mₑ": {"in the ab plane": 23, "along c": "over 50"}, "electron_density_of_states_mass_mₑ": 8.6, "effective_density_of_conduction_states_at_300_K_per_cm3": 6.3e+20, "distance_to_the_next_conduction_band_of_its_spin_eV": 1.02, "hole_mass_mₑ": "over 50", "hole_masses_by_direction_mₑ": {"in the ab plane": 46, "along c": "over 50"}, "hole_density_of_states_mass_mₑ": 19, "effective_density_of_valence_states_at_300_K_per_cm3": 2e+21, "distance_to_the_next_valence_band_of_its_spin_eV": 0.93}, "structure": {"cell": {"a": 6.877, "c": 7.343}, "sites": [["Cs", "1a", 0, 0, 0], ["Tl", "1d", "1/3", "2/3", 0.5], ["Rh", "1f", "2/3", "1/3", 0.5], ["Cl", "6l", 0.3918, 0.0575, 0.6872]], "relaxed_in": "r²SCAN+rVV10", "starting_structure": "a calculated one from the Alexandria database"}, "ground_state": {"method": "r²SCAN+rVV10", "program": "dft", "energy_above_hull_meV_per_atom": 120, "magnetic_order": "antiferromagnetic", "kind_of_order_is_decided_in_this_method": false}, "notes_on_the_results": {"notes": ["Electrons: 23.3 mₑ in the ab plane and 300 along c, with a harmonic mean of 33.6. Their density-of-states mass, with all bands and valleys, is 8.61 mₑ. At the edge's own wavevector, the next band of its spin lies 1.17 eV higher. Among the states within 0.1 eV of the edge, that vertical distance falls to about 1.02 eV.", "Holes: 46.0 mₑ in the ab plane and 1600 along c, with a harmonic mean of 68. Their density-of-states mass, with all bands and valleys, is 18.6 mₑ. At the edge's own wavevector, the next band of its spin lies 0.94 eV lower. Among the states within 0.1 eV of the edge, that vertical distance falls to about 0.93 eV.", "The gap of these bands, 0.32 eV, is well under HSE06's, 0.84, so their edges may be other states than the real ones, or have other shapes.", "The magnetic cell is twice as large as the crystal's primitive cell. That folds the bands, so the next band can be the same one, brought from another wavevector.", "The remaining notes are on the crystal's structure and ground state.", "The magnetic order is undecided, since the lowest states are too close to rank with confidence.", "The gap depends on the order: in r²SCAN+rVV10 and on the same k-points, another state, with a net moment of 1.0 μB per formula unit, has a gap that is 0.10 eV narrower.", "In r²SCAN+rVV10, a gap as narrow as this crystal's is often half the real one, or less."], "on_the_method": {"known_error": "We have no test on magnets or on bands as narrow as its electrons' and holes', whose masses depend strongly on the functional, and whose real carriers often hop as small polarons."}}, "run_times": {"this_property": ["r²SCAN+rVV10 single point with band energies, 5 runs (18 atoms, 75 k-points, spin-polarised): from 25 s (bands at 17 k-points) to 4.5 min (bands at 320 k-points) on 16 vCPUs (Intel Xeon), summing to 9.1 min.", "BoltzTraP2, band interpolation and Boltzmann transport (18 atoms, 4 bands, 17 irreducible k-points): 2 s on 4 vCPUs (Intel Xeon).", "Together these used 2.4 vCPU-hours."]}}